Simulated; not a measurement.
{"formula": "NbVO4", "space_group": "C2", "property": "effective masses", "method": {"name": "r²SCAN+U without spin–orbit coupling or phonons, as the bare bands' conductivity masses, averaged over each edge's carriers at 300 K", "program": "The DFT code and BoltzTraP2 26.3.1", "known_error": "We have no test on magnets, whose masses depend strongly on the functional and the U."}, "notes": ["A carrier's mass is the harmonic mean over directions.", "The distance to the next band is the least at one k-point, among the states within 0.1 eV of the edge.", "A density-of-states mass is that of one band with both spins which would hold as many carriers.", "The moments are held in their order, which a real crystal may have lost at 300 K. Another order, even of nearly the same energy, can halve or double a heavy mass.", "These masses can depend strongly on the U, and with the same U two codes differed by a quarter in one of our tests. Real carriers in such a crystal may hop as small polarons, which are left out.", "Coordinates of k are in the reciprocal axes of the conventional cell.", "The remaining notes are on the crystal's structure and ground state.", "In our tests on oxides, the gap in r²SCAN with a U missed measured ones by 0.5 eV on average, and was about as often too wide as too narrow.", "r²SCAN+U can choose the wrong magnetic order, or give one to a crystal that really has none."], "caution": "Some of these results are doubtful; see the notes after them.", "values": {"electron_mass_mₑ": 0.68, "electron_masses_by_direction_mₑ": {"along b": 0.45, "at 2° from a": 0.47, "at 2° from the normal to the ab plane": 32}, "electron_density_of_states_mass_mₑ": 1.2, "effective_density_of_conduction_states_at_300_K_per_cm3": 3.1e+19, "conduction_bottom_at": "zone-boundary point k = (0, 0, 0.5)", "distance_to_the_next_conduction_band_of_its_spin_eV": 0.81, "distance_to_the_conduction_bottom_of_the_other_spin_eV": 0.03, "hole_mass_mₑ": 1.2, "hole_masses_by_direction_mₑ": {"along a": 0.81, "along b": 0.91, "normal to the ab plane": 6.8}, "hole_density_of_states_mass_mₑ": 0.95, "effective_density_of_valence_states_at_300_K_per_cm3": 2.3e+19, "valence_top_at": "Γ", "distance_to_the_next_valence_band_of_its_spin_eV": 0.56, "distance_to_the_valence_top_of_the_other_spin_eV": 2.46}, "structure": {"cell": {"a": 5.52, "b": 5.501, "c": 5.537, "beta": 119.15}, "sites": [["Nb", "2a", 0, 0, 0], ["V", "2b", 0, 0.2732, 0.5], ["O", "4c", 0.201, 0.0113, 0.4116], ["O", "4c", 0.2107, 0.2679, 0.9296]], "relaxed_in": "r²SCAN+U (U = 1 eV on V)", "starting_structure": "a calculated one from the Materials Project"}, "ground_state": {"method": "r²SCAN+U", "program": "dft", "energy_above_hull_meV_per_atom": 62, "magnetic_order": "ferromagnetic"}, "notes_on_the_results": {"notes": ["HSE06 puts the conduction bottom at Γ, so the electrons' masses may differ from these.", "The gap of these bands, 0.11 eV, is well under HSE06's, 1.12, but HSE06 can overstate the gaps of such compounds, so either may be the nearer.", "The real crystal may be a metal, without these band edges.", "The remaining notes are on the crystal's structure and ground state.", "The crystal lies 62 meV per atom above another structure of this formula, one from OQMD in space group C2/m."]}, "run_times": {"this_property": ["r²SCAN+U single point with band energies, 5 runs (6 atoms, 576 k-points, spin-polarised): from 14 s (bands at 222 k-points) to 20 s (bands at 229 k-points) on 16 vCPUs (AMD EPYC), summing to 82 s.", "BoltzTraP2, band interpolation and Boltzmann transport (6 atoms, 4 bands, 682 irreducible k-points): 15 s on 4 vCPUs (AMD EPYC).", "Together these used 23 vCPU-minutes."]}}